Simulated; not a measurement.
{"formula": "Fe2Ni3Pd4", "space_group": "C2/m", "property": "Bader charges", "method": {"name": "r²SCAN, with Bader's analysis of the density", "program": "our DFT code", "known_error": "In our tests on over 100 crystals, our DFT code's and VASP's mean charges of an element differed by 0.01 e in the median, and by about 0.3 e at most, in perchlorates, where our DFT code's match a calculation with all the electrons."}, "notes": ["A Bader charge is not an oxidation state: in a salt it's usually smaller, and in an alloy it also counts how the atoms share the space.", "Our own script averages the atoms' charges, and gives any maximum of the density on a bond between two like atoms of a non-metal or metalloid to those atoms.", "Electrons between the atoms, as in an electride, count as an atom's unless the density has a maximum there.", "The remaining notes are on the crystal's structure and ground state.", "r²SCAN puts the magnetic metals Cr, Fe and Co too low in energy beside many of their compounds, so one that has been made can seem unstable, most of all where that element is among its competing phases.", "r²SCAN can give a metal moments that are too large, or that the real one lacks, and can choose the wrong order."], "structure": {"cell": {"a": 13.476, "b": 2.721, "c": 7.643, "beta": 123.31}, "sites": [["Fe", "4i", 0.3367, 0, 0.0079], ["Ni", "2a", 0, 0, 0], ["Ni", "4i", 0.1216, 0, 0.6887], ["Pd", "4i", 0.2195, 0, 0.3174], ["Pd", "4i", 0.453, 0, 0.6618]], "relaxed_in": "r²SCAN", "starting_structure": "a calculated one from the Alexandria database"}, "values": {"mean_charges_e": {"Fe": 0.51, "Ni": 0.07, "Pd": -0.3}, "mean_basin_volumes_Å3": {"Fe": 10.9, "Ni": 11.4, "Pd": 15.3}}, "ground_state": {"method": "r²SCAN", "program": "our DFT code", "energy_above_hull_meV_per_atom": 95, "magnetic_order": "ferromagnetic"}, "run_times": {"this_property": ["Our DFT code, r²SCAN single point with Bader charges (9 atoms, 875 k-points, spin-polarised): 91 s on 16 vCPUs (Intel Xeon)."]}}